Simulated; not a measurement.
{"material": "HfO2 with Si on 6.25% of the cation sites, as a (111) film at -2% biaxial strain", "wanted": "its permittivity, stiffness and piezoelectric constants", "series": ["Fluorite oxides with 2 Si on cation sites, in a cell of 32 formula units, as a (111) film at -2% strain: the host changes", "HfO2 with 2 Si on cation sites, in a cell of 32 formula units, as a (111) film: the strain changes", "HfO2 with 2 X on cation sites, in a cell of 32 formula units, as a (111) film at -2% strain: the element X changes", "HfO2 with n Si on cation sites, in a cell of 32 formula units, as a (111) film at -2% strain: the number n changes"], "method": "Plane-wave PAW DFT in our DFT code, at 0 K, in a neutral periodic cell of 32 formula units, Hf30Si2O64, with a smooth cutoff centred at 570 eV (510 in HSE06). Structures were searched with the learned potential PET-MAD, and relaxed on the forces of r²SCAN+rVV10. The cations are in one fixed quasi-random arrangement. The search for the tetragonal phase leans against forms in which Hf and Zr lose their eighth bond, so such a form can lie lower. The film is a bulk cell with no surfaces, whose plane is held at this strain from the same composition's stress-free polar phase (positive is tensile). It can stretch and shear out of that plane. The other phases are clamped to that plane, each in the lowest of the orientations that fit it best. One that wasn't found may last in an orientation that fits less well. Values in r²SCAN, PBEsol and LDA are each relaxed again in that functional, on its own lattice. Gaps are between the last filled and the first empty level on four k-points that include Γ, after a search for lower electronic states, and HSE06's are on the r²SCAN+rVV10 structures. Optical permittivities and Born charges are by perturbation theory, on k-points that our DFT code refines. The ions' harmonic response, the stiffness and the Berry phases are by finite differences on the k-point (¼, ¼, ¼).", "definitions": "Permittivities are relative and at fixed strain, stiffnesses are at fixed field, and piezoelectric constants are the proper ones. All are those of one domain, with no part from moving walls, hopping defects or a change of phase. Axes 1, 2 and 3 are x, y and z, which lie along or near each cell's a, b and c. In the polar phase a is the long axis, and c points along the polarisation as counted from the fluorite structure. The tetragonal phase has a cell like the fluorite's, and its fourfold axis is that of its largest shift, which is usually a. d33f is along the normal of the film, with the plane across it clamped. A mean is a third of the trace. Stiffnesses are the slopes of the stress in the strained state, and C13 is that of σ3. The effective polar frequency is that at which one vibration with all the Born charges' strength would give the ions' part of the permittivity. The shifts are means along axis 3, for a field or a strain along it, and linearity is tested only there. Coordinations are Hoppe's effective ones.", "known_errors": ["Mean errors of r²SCAN+rVV10 against measurements at room temperature, with marks that were set beforehand: monoclinic and polar fluorites' static permittivity, 17% on 4 values (mark 25%); bulk yttria-stabilised zirconia's static permittivity, 21% on 4 values (mark 20%) and 44% on 1 change with doping, which misses; doped tetragonal and cubic films' static permittivity, 41% on 6 values (mark 25%), which misses; yttria-stabilised zirconia's optical permittivity, 9% on 1 value (mark 10%).", "For HfO2 and its alloys alone, the sizes were off by these amounts: static permittivity −31 to +145% (8 values).", "For ZrO2 and its alloys alone, the sizes were off by these amounts: static permittivity −11 to +27% (6 values); optical permittivity +9% (1 value).", "Laboratories differ by up to about half on these permittivities. Stiffnesses, piezoelectric constants, strained films and uncompensated vacancies weren't checked against measurements.", "Against denser k-meshes, in one or two doped cells, the semilocal permittivities, stiffnesses and e33 moved by 0.2% at most, and the shears' e by under 2%, but the one k-point splits tetragonal HfO2's two equal principal values by up to 6%.", "In 16 polar cells VASP, along our DFT code's patterns of shifts, differed on average by 2.9% in the ions' part of ε33, 3.7% in e33 and 0.6% in C33.", "In 3 doped hafnias, the standard deviation between two or three quasi-random arrangements was 0 to 2% in the monoclinic phase's mean static permittivity, 1 to 5% in the polar one's, 18 to 39% in the tetragonal one's and 7 to 43% in e33.", "In 5 doped zirconias, the standard deviation between two or three quasi-random arrangements was 0 to 1% in the monoclinic phase's mean static permittivity, 1 to 10% in the polar one's, 2 to 7% in the tetragonal one's and 3 to 32% in e33."], "doubts": ["Some of these results are doubtful; see the notes after them."], "phases": {"polar orthorhombic (Pca2₁)": {"mean_static_permittivity": {"r²SCAN+rVV10": 22.8, "r²SCAN": 23.7, "PBEsol": 24.3, "LDA": 23.0}, "static_permittivity_normal_to_the_film": {"r²SCAN+rVV10": 24.6, "r²SCAN": 25.2, "PBEsol": 26.3, "LDA": 24.9}, "static_permittivity_11_22_33": {"r²SCAN+rVV10": [17.9, 23.7, 27.0], "r²SCAN": [18.3, 24.8, 28.1], "PBEsol": [19.0, 25.6, 28.5], "LDA": [18.1, 24.1, 26.7]}, "mean_optical_permittivity": {"r²SCAN+rVV10": 4.65, "r²SCAN": 4.62, "PBEsol": 5.05, "LDA": 5.07}, "e33_C_per_m2": {"r²SCAN+rVV10": -2.17, "r²SCAN": -2.07, "PBEsol": -2.13, "LDA": -2.22}, "e31_C_per_m2": {"r²SCAN+rVV10": -2.09, "r²SCAN": -2.45, "PBEsol": -2.08, "LDA": -1.5}, "e32_C_per_m2": {"r²SCAN+rVV10": -1.88, "r²SCAN": -1.83, "PBEsol": -1.89, "LDA": -1.8}, "e15_C_per_m2": {"r²SCAN+rVV10": -0.42, "r²SCAN": -0.5, "PBEsol": -0.41, "LDA": -0.24}, "e24_C_per_m2": {"r²SCAN+rVV10": 0.87, "r²SCAN": 0.81, "PBEsol": 0.94, "LDA": 1.07}, "d33f_pm_per_V": {"r²SCAN+rVV10": -8.47, "r²SCAN": -11.09, "PBEsol": -9.3, "LDA": -4.83}, "C11_C22_C33_GPa": {"r²SCAN+rVV10": [361, 411, 405], "r²SCAN": [323, 406, 400], "PBEsol": [344, 388, 385], "LDA": [402, 412, 403]}, "C23_C13_C12_GPa": {"r²SCAN+rVV10": [148, 116, 153], "r²SCAN": [147, 98, 141], "PBEsol": [142, 113, 146], "LDA": [153, 141, 174]}, "C44_C55_C66_GPa": {"r²SCAN+rVV10": [91, 53, 117], "r²SCAN": [89, 33, 109], "PBEsol": [84, 45, 110], "LDA": [88, 68, 123]}, "gap_eV": {"r²SCAN+rVV10": 4.95, "r²SCAN": 4.97, "PBEsol": 4.37, "LDA": 4.32, "HSE06": 6.13}, "lattice_constants_A": {"r²SCAN+rVV10": [5.241, 4.948, 4.985], "r²SCAN": [5.27, 4.958, 5.004], "PBEsol": [5.237, 4.947, 4.985], "LDA": [5.179, 4.907, 4.937]}, "what_explains_them_in_r²SCAN+rVV10": {"angles_deg": [88.5, 88.4, 88.5], "volume_per_cation_site_A3": 32.28, "density_g_per_cm3": 10.344, "by_element": {"Si": {"coordination": 5.3, "bond_A": 1.789, "bader_charge_e": 3.31, "mean_born_charge_e": 4.35, "shift_against_O_pm_per_MV_per_cm": 0.54, "shift_against_O_pm_per_percent_of_strain": -0.07}, "Hf": {"coordination": 6.5, "bond_A": 2.104, "bader_charge_e": 2.72, "mean_born_charge_e": 5.18, "shift_against_O_pm_per_MV_per_cm": 0.95, "shift_against_O_pm_per_percent_of_strain": -1.45}, "O": {"coordination": 3.1, "bond_A": 2.069, "bader_charge_e": -1.38, "mean_born_charge_e": -2.56}}, "mean_stress_in_the_plane_GPa": -7.9, "anions'_mean_polar_shift_A": 0.231, "effective_polar_frequency_per_cm": 299, "ions'_part_of_the_permittivity_33": {"linear": 22.3, "between fields of ±1 MV/cm": 22.3}, "with_the_ions_clamped": {"e33_C_per_m2": 0.54, "C33_GPa": 492}, "ions'_part_of_e33_C_per_m2": {"linear": -2.71, "between strains of ±0.5%": -2.71}}}, "tetragonal (P4₂/nmc)": {"orientation": "It has its fourfold axis at about 55° to the film's normal.", "mean_static_permittivity": {"r²SCAN+rVV10": 25.6, "r²SCAN": 28.4, "PBEsol": 26.2, "LDA": 25.3}, "static_permittivity_normal_to_the_film": {"r²SCAN+rVV10": 22.4, "r²SCAN": 21.0, "PBEsol": 22.5, "LDA": 25.5}, "static_permittivity's_principal_values": {"r²SCAN+rVV10": [17.9, 23.0, 35.8], "r²SCAN": [18.3, 21.6, 45.4], "PBEsol": [18.9, 23.2, 36.6], "LDA": [18.2, 26.3, 31.4]}, "mean_optical_permittivity": {"r²SCAN+rVV10": 4.59, "r²SCAN": 4.56, "PBEsol": 4.97, "LDA": 5.01}, "gap_eV": {"r²SCAN+rVV10": 5.05, "r²SCAN": 5.08, "PBEsol": 4.49, "LDA": 4.46, "HSE06": 6.23}, "lattice_constants_A": {"r²SCAN+rVV10": [5.08, 5.031, 5.209], "r²SCAN": [5.1, 5.045, 5.24], "PBEsol": [5.083, 5.033, 5.214], "LDA": [5.031, 4.99, 5.146]}, "share_of_Hf_and_Zr_with_eight_bonds_of_those_that_vacancies_allow": {"r²SCAN+rVV10": 0.33, "r²SCAN": 0.13, "PBEsol": 0.2, "LDA": 0.47}, "what_explains_them_in_r²SCAN+rVV10": {"angles_deg": [85.2, 87.7, 89.4], "volume_per_cation_site_A3": 33.13, "density_g_per_cm3": 10.077, "by_element": {"Si": {"coordination": 4.0, "bond_A": 1.668, "bader_charge_e": 3.31, "mean_born_charge_e": 3.9, "shift_against_O_pm_per_MV_per_cm": 0.32}, "Hf": {"coordination": 6.4, "bond_A": 2.121, "bader_charge_e": 2.73, "mean_born_charge_e": 5.15, "shift_against_O_pm_per_MV_per_cm": 0.56}, "O": {"coordination": 3.0, "bond_A": 2.064, "bader_charge_e": -1.38, "mean_born_charge_e": -2.54}}, "mean_stress_in_the_plane_GPa": 0.3, "anions'_mean_tetragonal_shift_along_a_b_c_A": [0.0, 0.05, 0.34], "effective_polar_frequency_per_cm": 271, "ions'_part_of_the_permittivity_33": {"linear": 14.0, "between fields of ±1 MV/cm": 14.0}}}, "monoclinic (P2₁/c)": {"orientation": "It has its long axis (when stress-free) at about 55° to the film's normal, its twofold axis at about 55° to the film's normal and the normal within its acute angle.", "mean_static_permittivity": {"r²SCAN+rVV10": 20.6, "r²SCAN": 20.7, "PBEsol": 21.4, "LDA": 20.8}, "static_permittivity_normal_to_the_film": {"r²SCAN+rVV10": 18.9, "r²SCAN": 19.3, "PBEsol": 19.8, "LDA": 18.8}, "static_permittivity's_principal_values": {"r²SCAN+rVV10": [14.8, 20.3, 26.9], "r²SCAN": [14.9, 20.6, 26.8], "PBEsol": [15.5, 21.0, 27.7], "LDA": [15.1, 20.1, 27.2]}, "mean_optical_permittivity": {"r²SCAN+rVV10": 4.5, "r²SCAN": 4.47, "PBEsol": 4.87, "LDA": 4.9}, "gap_eV": {"r²SCAN+rVV10": 4.97, "r²SCAN": 4.94, "PBEsol": 4.35, "LDA": 4.36, "HSE06": 6.14}, "lattice_constants_A": {"r²SCAN+rVV10": [4.99, 5.125, 5.343], "r²SCAN": [5.005, 5.139, 5.362], "PBEsol": [4.993, 5.125, 5.343], "LDA": [4.949, 5.082, 5.289]}, "what_explains_them_in_r²SCAN+rVV10": {"angles_deg": [82.9, 87.2, 89.3], "volume_per_cation_site_A3": 33.86, "density_g_per_cm3": 9.863, "by_element": {"Si": {"coordination": 4.9, "bond_A": 1.741, "bader_charge_e": 3.31, "mean_born_charge_e": 4.12, "shift_against_O_pm_per_MV_per_cm": 0.32}, "Hf": {"coordination": 6.3, "bond_A": 2.104, "bader_charge_e": 2.73, "mean_born_charge_e": 5.15, "shift_against_O_pm_per_MV_per_cm": 0.46}, "O": {"coordination": 3.0, "bond_A": 2.064, "bader_charge_e": -1.38, "mean_born_charge_e": -2.54}}, "mean_stress_in_the_plane_GPa": -2.3, "effective_polar_frequency_per_cm": 311, "ions'_part_of_the_permittivity_33": {"linear": 11.5, "between fields of ±1 MV/cm": 11.6}}}}, "changes": {"from": "HfO2 with Si on 6.25% of the cation sites, as a (111) film at 0% biaxial strain", "the polar phase's static permittivity normal to the film": {"r²SCAN+rVV10": 0.9, "r²SCAN": 0.8, "PBEsol": 0.7, "LDA": 0.2, "methods_agree_on_the_sign": "too close to tell"}, "the polar phase's e33, in C/m²": {"r²SCAN+rVV10": -0.15, "r²SCAN": 0.1, "PBEsol": -0.21, "LDA": -0.33, "methods_agree_on_the_sign": "no"}, "the polar phase's d33 with its plane clamped, in pm/V": {"r²SCAN+rVV10": -5.73, "r²SCAN": -6.55, "PBEsol": -7.53, "LDA": -3.87, "methods_agree_on_the_sign": "yes"}, "the tetragonal phase's static permittivity normal to the film, with its fourfold axis at about 55° to the film's normal": {"r²SCAN+rVV10": -78.2, "r²SCAN": -19.9, "PBEsol": -33.9, "LDA": -23.7, "methods_agree_on_the_sign": "yes", "note": "In at least one method the other case's tetragonal cell is far from its pure phase."}, "the monoclinic phase's static permittivity normal to the film, with its long axis (when stress-free) at about 55° to the film's normal, its twofold axis at about 55° to the film's normal and the normal within its acute angle": {"r²SCAN+rVV10": -1.0, "r²SCAN": -0.7, "PBEsol": -1.0, "LDA": -1.1, "methods_agree_on_the_sign": "yes", "note": "In at least one method the other case's monoclinic cell is far from its pure phase."}}, "r²SCAN+rVV10_structure_of_the_polar_phase": {"cell_A": [[10.48, 0.118, 0.136], [0.15, 9.893, 0.136], [0.15, 0.118, 9.969]], "fractional_positions": {"Si": "0.9740 0.0166 0.9965; 0.7851 0.4974 0.7298", "Hf": "0.9825 0.9932 0.5019; 0.0091 0.7669 0.7632; 0.0233 0.7648 0.2479; 0.9782 0.4942 0.9962; 0.9928 0.5028 0.4976; 0.0101 0.2544 0.7479; 0.0163 0.2550 0.2515; 0.7602 0.9842 0.7554; 0.7718 0.9948 0.2375; 0.7247 0.7301 0.9777; 0.7359 0.7605 0.4966; 0.7694 0.4874 0.2566; 0.7288 0.2639 0.9999; 0.7395 0.2647 0.5109; 0.4978 0.9964 0.9953; 0.4877 0.9922 0.5035; 0.5091 0.7452 0.7453; 0.5246 0.7569 0.2509; 0.4755 0.4853 0.0065; 0.4817 0.4976 0.5000; 0.5130 0.2586 0.7537; 0.5232 0.2588 0.2625; 0.2627 0.9908 0.7579; 0.2776 0.9888 0.2506; 0.2318 0.7544 0.9980; 0.2307 0.7638 0.5064; 0.2573 0.4888 0.7504; 0.2628 0.4863 0.2532; 0.2278 0.2499 0.9999; 0.2352 0.2551 0.4991", "O": "0.8550 0.8497 0.8786; 0.8817 0.8548 0.6242; 0.8676 0.8550 0.3680; 0.9349 0.8994 0.1192; 0.9183 0.5905 0.8117; 0.8134 0.5904 0.5806; 0.9323 0.5932 0.3220; 0.8196 0.5941 0.0825; 0.8341 0.3767 0.8615; 0.8899 0.3730 0.6296; 0.8724 0.3539 0.3790; 0.8851 0.3505 0.1192; 0.9323 0.0885 0.8404; 0.8252 0.1018 0.5943; 0.9314 0.0924 0.3279; 0.8277 0.0944 0.0598; 0.6068 0.8711 0.8667; 0.6358 0.8954 0.6229; 0.6188 0.8979 0.3692; 0.6645 0.8744 0.1160; 0.6816 0.6173 0.8068; 0.5633 0.6648 0.5621; 0.6856 0.6550 0.3261; 0.5617 0.6514 0.0673; 0.5872 0.3657 0.8967; 0.6568 0.4000 0.6537; 0.6205 0.3955 0.3893; 0.6350 0.3956 0.1357; 0.6697 0.1389 0.8410; 0.5709 0.1642 0.5729; 0.6920 0.1606 0.3300; 0.5793 0.1443 0.0956; 0.3606 0.8527 0.8780; 0.3819 0.8536 0.6289; 0.3719 0.8502 0.3794; 0.4132 0.8668 0.1270; 0.4222 0.5857 0.8242; 0.3162 0.5938 0.5760; 0.4328 0.5867 0.3169; 0.3101 0.5879 0.0774; 0.3499 0.3544 0.8780; 0.3876 0.3580 0.6281; 0.3684 0.3568 0.3815; 0.3840 0.3454 0.1316; 0.4293 0.0881 0.8196; 0.3173 0.0878 0.5754; 0.4340 0.0931 0.3298; 0.3235 0.0878 0.0668; 0.0946 0.9091 0.9051; 0.1295 0.8981 0.6403; 0.1189 0.8985 0.3836; 0.1734 0.8624 0.1496; 0.1719 0.6614 0.8236; 0.0637 0.6652 0.5802; 0.1782 0.6505 0.3382; 0.0605 0.6556 0.0699; 0.0995 0.3897 0.8704; 0.1377 0.3933 0.6220; 0.1154 0.3896 0.3733; 0.1317 0.3879 0.1219; 0.1805 0.1634 0.8162; 0.0651 0.1606 0.5700; 0.1861 0.1597 0.3168; 0.0642 0.1349 0.0664"}}, "notes_on_the_results": {"doubts": ["In every method the tetragonal cell has distorted with the cell's own period, and only 13 to 47% of the Hf and Zr that could have eight bonds keep them. That can halve its permittivity.", "In every method the monoclinic cell lies 31 to 34% of the way from the pure phase to the tetragonal phase, so its permittivity can be far from an undistorted one's."]}, "run_times": ["one phase's search with PET-MAD, and its r²SCAN+rVV10 relaxations in our DFT code, 3 runs (96 atoms): 246 to 544 s each on 4 vCPUs (AMD EPYC).", "one phase's search with PET-MAD, and its r²SCAN+rVV10 relaxations in our DFT code, 3 runs (96 atoms): 341 to 500 s each on 8 vCPUs (AMD EPYC).", "one phase's r²SCAN+rVV10 relaxations in our DFT code as a clamped film, with starts and steps from PET-MAD, 3 runs (96 atoms): 331 to 469 s each on 8 vCPUs (AMD EPYC).", "r²SCAN+rVV10 relaxations and responses to fields and strains, for 3 phases, in our DFT code (96 atoms): 4,126 s on 16 vCPUs (Intel Xeon).", "the phases relaxed again in r²SCAN, in our DFT code, with steps from PET-MAD (96 atoms): 192 s on 8 vCPUs (AMD EPYC).", "r²SCAN relaxations and responses to fields and strains, for 3 phases, in our DFT code (96 atoms): 2,216 s on 16 vCPUs (AMD EPYC).", "the phases relaxed again in PBEsol, in our DFT code, with steps from PET-MAD (96 atoms): 238 s on 8 vCPUs (AMD EPYC).", "PBEsol relaxations and responses to fields and strains, for 3 phases, in our DFT code (96 atoms): 1,755 s on 16 vCPUs (AMD EPYC).", "the phases relaxed again in LDA, in our DFT code, with steps from PET-MAD (96 atoms): 158 s on 8 vCPUs (AMD EPYC).", "LDA relaxations and responses to fields and strains, for 3 phases, in our DFT code (96 atoms): 1,537 s on 16 vCPUs (AMD EPYC).", "HSE06 single points in our DFT code, with a search for lower electronic states (96 atoms): 30 s on one H200."]}